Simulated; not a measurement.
{"series": "the step H in the O vacancy → the vacancy + H on a nearby anion, in a cell of charge +1, at the O vacancy of amorphous HfO₂ in a stack of amorphous HfO₂ on amorphous SiO₂, by its depth at interface 2, amorphous HfO₂ over amorphous SiO₂", "what_changes": "its depth, and with it the local bonds and strain, which differ from site to site", "about": "These values are gathered from the members' own records, and the series may have further members that aren't given here. A pair of members is compared in the methods that have both. The methods disagree on it if two put it in opposite orders, each by more than any stated margin, and it's otherwise too close to tell if one is within that margin. Signs are counted likewise. A percentage is null where the mean size is within the margin. Agreement between methods doesn't show that they're right.", "quantities": [{"quantity": "the barrier from the start, in eV", "methods_and_checks": ["Plane-wave PAW DFT, with waves that fade out about a cutoff of 510 eV and end at 561, the one k-point (¼, ¼, ¼) and 0.01 eV of Gaussian smearing. A learned potential proposed each route, and r²SCAN and HSE06 each relaxed its ends and its elastic band, unless a member's note says otherwise. The other hybrids are single points on HSE06's path, and the other functionals on r²SCAN's. Each member has its own lowest route, so the partner atoms can differ, as well as what the series changes. A route has a start and an end. Each is this route's own local minimum, with the reactants or the products side by side, and their lowest form can lie well under it. Against 10 measured activation energies of H₂'s reaction with dangling bonds and of the H's loss, with zero-point terms, HSE06 was 0.35 eV off on average (16% of their size). That missed our marks, but beat predicting no change between like cases. The others' mean misses were: HISS 0.36 eV (17%), r²SCAN 0.39 eV (18%). At the Si and Ge of a channel, its barriers counted from H₂ in the gas were on average 0.33 eV too low (21%), and its energies to free an H atom 0.48 eV too high (18%). Some of the measured barriers count from H₂ dissolved in the oxide, which could move that first error by 0.1 eV (6%) either way. Those are all in Si, SiGe, SiC or SiO₂, and no other material's, passivant's or step's energy was checked."], "members": [{"member": "at a depth of 1.3 Å (O115, which was bonded to three Hf)", "HSE06": 2.88, "HISS": 3.11, "r²SCAN": 2.94}, {"member": "at a depth of 2.0 Å (O183, which was bonded to three Hf)", "HSE06": 3.23, "HISS": 3.49, "r²SCAN": 3.25}, {"member": "at a depth of 2.9 Å (O89, which was bonded to four Hf)", "note": "In r²SCAN another route's end, with the products placed otherwise, lies 0.35 eV under this one's, so the barrier from there is that much higher.", "HSE06": 3.25, "HISS": 3.5, "r²SCAN": 3.3}, {"member": "at a depth of 5.6 Å (O84, which was bonded to four Hf)", "note": "In r²SCAN another route's end, with the products placed otherwise, lies 0.09 eV under this one's, so the barrier from there is that much higher.", "HSE06": 3.14, "HISS": 3.41, "r²SCAN": 3.15}], "agreement": {"margin": 0.05, "all methods": {"on_each_member's_sign": {"agree": 4, "disagree": 0}, "on_each_pair's_order": {"agree": 5, "disagree": 0, "too_close_to_tell": 1}}, "HISS against HSE06": {"on_each_member's_sign": {"agree": 4, "disagree": 0}, "on_each_pair's_order": {"agree": 5, "disagree": 0, "too_close_to_tell": 1}, "mean_difference": 0.253, "mean_absolute_difference_as_percent_of_the_mean_size": 8.1, "mean_absolute_difference_in_changes_between_members_as_percent_of_their_mean_size": 10.8}, "r²SCAN against HSE06": {"on_each_member's_sign": {"agree": 4, "disagree": 0}, "on_each_pair's_order": {"agree": 5, "disagree": 0, "too_close_to_tell": 1}, "mean_difference": 0.035, "mean_absolute_difference_as_percent_of_the_mean_size": 1.1, "mean_absolute_difference_in_changes_between_members_as_percent_of_their_mean_size": 15.0}}}, {"quantity": "the reverse barrier, in eV", "methods_and_checks": ["Plane-wave PAW DFT, with waves that fade out about a cutoff of 510 eV and end at 561, the one k-point (¼, ¼, ¼) and 0.01 eV of Gaussian smearing. A learned potential proposed each route, and r²SCAN and HSE06 each relaxed its ends and its elastic band, unless a member's note says otherwise. The other hybrids are single points on HSE06's path, and the other functionals on r²SCAN's. Each member has its own lowest route, so the partner atoms can differ, as well as what the series changes. A route has a start and an end. Each is this route's own local minimum, with the reactants or the products side by side, and their lowest form can lie well under it. Against 10 measured activation energies of H₂'s reaction with dangling bonds and of the H's loss, with zero-point terms, HSE06 was 0.35 eV off on average (16% of their size). That missed our marks, but beat predicting no change between like cases. The others' mean misses were: HISS 0.36 eV (17%), r²SCAN 0.39 eV (18%). At the Si and Ge of a channel, its barriers counted from H₂ in the gas were on average 0.33 eV too low (21%), and its energies to free an H atom 0.48 eV too high (18%). Some of the measured barriers count from H₂ dissolved in the oxide, which could move that first error by 0.1 eV (6%) either way. Those are all in Si, SiGe, SiC or SiO₂, and no other material's, passivant's or step's energy was checked."], "members": [{"member": "at a depth of 1.3 Å (O115, which was bonded to three Hf)", "HSE06": 0.25, "HISS": 0.3, "r²SCAN": 0.19}, {"member": "at a depth of 2.0 Å (O183, which was bonded to three Hf)", "HSE06": 0.78, "HISS": 0.9, "r²SCAN": 0.71}, {"member": "at a depth of 2.9 Å (O89, which was bonded to four Hf)", "note": "In r²SCAN another route's end, with the products placed otherwise, lies 0.35 eV under this one's, so the barrier from there is that much higher.", "HSE06": 0.11, "HISS": 0.16, "r²SCAN": 0.06}, {"member": "at a depth of 5.6 Å (O84, which was bonded to four Hf)", "note": "In r²SCAN another route's end, with the products placed otherwise, lies 0.09 eV under this one's, so the barrier from there is that much higher.", "HSE06": 0.54, "HISS": 0.65, "r²SCAN": 0.47}], "agreement": {"margin": 0.05, "all methods": {"on_each_member's_sign": {"agree": 4, "disagree": 0}, "on_each_pair's_order": {"agree": 6, "disagree": 0}}, "HISS against HSE06": {"on_each_member's_sign": {"agree": 4, "disagree": 0}, "on_each_pair's_order": {"agree": 6, "disagree": 0}, "mean_difference": 0.0825, "mean_absolute_difference_as_percent_of_the_mean_size": 19.6, "mean_absolute_difference_in_changes_between_members_as_percent_of_their_mean_size": 11.7}, "r²SCAN against HSE06": {"on_each_member's_sign": {"agree": 4, "disagree": 0}, "on_each_pair's_order": {"agree": 6, "disagree": 0}, "mean_difference": -0.0625, "mean_absolute_difference_as_percent_of_the_mean_size": 14.9, "mean_absolute_difference_in_changes_between_members_as_percent_of_their_mean_size": 3.0}}}, {"quantity": "the reaction energy, in eV", "methods_and_checks": ["Plane-wave PAW DFT, with waves that fade out about a cutoff of 510 eV and end at 561, the one k-point (¼, ¼, ¼) and 0.01 eV of Gaussian smearing. A learned potential proposed each route, and r²SCAN and HSE06 each relaxed its ends and its elastic band, unless a member's note says otherwise. The other hybrids are single points on HSE06's path, and the other functionals on r²SCAN's. Each member has its own lowest route, so the partner atoms can differ, as well as what the series changes. A route has a start and an end. Each is this route's own local minimum, with the reactants or the products side by side, and their lowest form can lie well under it. Against 10 measured activation energies of H₂'s reaction with dangling bonds and of the H's loss, with zero-point terms, HSE06 was 0.35 eV off on average (16% of their size). That missed our marks, but beat predicting no change between like cases. The others' mean misses were: HISS 0.36 eV (17%), r²SCAN 0.39 eV (18%). At the Si and Ge of a channel, its barriers counted from H₂ in the gas were on average 0.33 eV too low (21%), and its energies to free an H atom 0.48 eV too high (18%). Some of the measured barriers count from H₂ dissolved in the oxide, which could move that first error by 0.1 eV (6%) either way. Those are all in Si, SiGe, SiC or SiO₂, and no other material's, passivant's or step's energy was checked."], "members": [{"member": "at a depth of 1.3 Å (O115, which was bonded to three Hf)", "HSE06": 2.63, "HISS": 2.81, "r²SCAN": 2.75}, {"member": "at a depth of 2.0 Å (O183, which was bonded to three Hf)", "HSE06": 2.45, "HISS": 2.6, "r²SCAN": 2.55}, {"member": "at a depth of 2.9 Å (O89, which was bonded to four Hf)", "note": "In r²SCAN another route's end, with the products placed otherwise, lies 0.35 eV under this one's, so the barrier from there is that much higher.", "HSE06": 3.14, "HISS": 3.34, "r²SCAN": 3.24}, {"member": "at a depth of 5.6 Å (O84, which was bonded to four Hf)", "note": "In r²SCAN another route's end, with the products placed otherwise, lies 0.09 eV under this one's, so the barrier from there is that much higher.", "HSE06": 2.6, "HISS": 2.75, "r²SCAN": 2.67}], "agreement": {"margin": 0.05, "all methods": {"on_each_member's_sign": {"agree": 4, "disagree": 0}, "on_each_pair's_order": {"agree": 5, "disagree": 0, "too_close_to_tell": 1}}, "HISS against HSE06": {"on_each_member's_sign": {"agree": 4, "disagree": 0}, "on_each_pair's_order": {"agree": 5, "disagree": 0, "too_close_to_tell": 1}, "mean_difference": 0.17, "mean_absolute_difference_as_percent_of_the_mean_size": 6.3, "mean_absolute_difference_in_changes_between_members_as_percent_of_their_mean_size": 8.6}, "r²SCAN against HSE06": {"on_each_member's_sign": {"agree": 4, "disagree": 0}, "on_each_pair's_order": {"agree": 5, "disagree": 0, "too_close_to_tell": 1}, "mean_difference": 0.0975, "mean_absolute_difference_as_percent_of_the_mean_size": 3.6, "mean_absolute_difference_in_changes_between_members_as_percent_of_their_mean_size": 7.1}}}]}